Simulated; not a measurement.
{"material": "amorphous Hf₂Si₂O₅N₂", "defect": "Pb in place of Hf", "method": "These results are calculated by density functional theory, in the hybrid HSE06 unless a key names another functional. The film is modelled by 6 periodic cells, with no surface, which were chosen from 12 for a low energy, a wide gap and few dangling bonds. First the learned potential PET-MAD-S 1.6 quenched them from the melt at about 70 K/ps, with springs to keep hot anions from pairing. r²SCAN then aged each by keeping whichever of over 100 local disturbances lowered it, and r²SCAN+rVV10 relaxed it to zero stress. Plain r²SCAN then relaxed its atoms once more. Each site is a random Hf atom of a cell. The film only relaxes about the defect, and isn't melted or annealed with it, so an impurity that was there during growth may be bonded otherwise. Our plane-wave PAW DFT code relaxed each charge at fixed volume and spin, first in r²SCAN (500 eV) from distorted starts and from the neighbouring charges' structures, and then in HSE06 (450 eV) from the best of those, at Γ. Spin–orbit coupling and zero-point motion are left out. Charged cells have Kumagai and Oba's correction, and vertical levels that of Gake et al., both in our own code, with the film's dielectric constants from perturbation theory in r²SCAN, at Γ in one to three of its cells.", "known_error": "In our tests, mostly on vacancies, H and main-group guests in oxides and nitrides, a site's thermodynamic level in HSE06 moved by 0.05 eV in VASP at the same structures (root mean square), by 0.2 in a cell four times as large, and by 0.2 with 60% more starts, which moved a mean of six sites by 0.1. Most hardly moved, and a few by 1 eV or more. Those starts moved HSE06's vertical levels by 0.4 eV, and formation energies in both HSE06 and r²SCAN by 0.2, apart from two sites in Si₃N₄. Where we compared them, HSE06's gaps of such cells lay from about 1.5 eV under measured ones (SiO₂ and AlN) to about 1 over (Nb₂O₅), so whether a level near an edge is in a real film's gap isn't settled.", "check_against_measurements": "We found no measured level of an identified defect in an amorphous nitride. In HSE06, eleven vertical levels in amorphous oxides were 0.9 eV from measured absorption, photoemission and detrapping energies (root mean square), which misses our bar of 0.6, though an absorption also has the attraction that these leave out. The error in a change was 1.2 eV, against 2.1 for predicting none. HSE06's thermodynamic levels in two silicate glasses failed against redox potentials in melts: under 80% of pairs were in order, and changes were worse than predicting none. A melt compensates each charge and these cells don't, and the errors follow the defect's charge, by about 1 eV for each unit.", "definitions": "A level is the Fermi level at which two relaxed charges are equal in energy, whatever barrier lies between them. A vertical level keeps the atoms of its first charge, and has no attraction between electron and hole. Each method's edges are its own highest filled and lowest empty levels of the same cell with nothing added. They can be tail states, and they and the film's own traps can lie on the miscoordinated atoms that a fast quench leaves. U is the level at which a charge gains an electron less that at which it loses one. It is given only at sites where every carrier is on or beside the defect, and the spin on the Pb changes in both steps with no bond between anions made or broken, so its mean needn't be the difference of the mean levels. A carrier counts as spread if under about half of it lies in a sphere of 15 atoms' volume. So small a cell can't hold a shallow, hydrogen-like state. A state with no unpaired electron is spin-restricted. Each method has its own state of each charge, which is the lowest that it found, except that one with a spread carrier has to be 0.7 eV lower to count, and one with a carrier trapped elsewhere 0.5 eV. Charges that weren't tried can be lower, as the film itself can trap further carriers. A bond is any contact within 0.45 Å of the covalent radii's sum that no third atom bridges at over 80°. Formation energies have the Fermi level at the method's own valence edge, and exchange atoms with fcc Pb and hcp Hf. They leave out what the glass itself gained, where undoing the defect shows a gain. If the Pb held all the change, its formal valence would be the charge plus 4.", "charges_tried": ["+1", "0", "−1", "−2"], "sites": 6, "levels": [{"charges": "+1/0", "above_valence_edge_in_hse06_ev": {"mean": 0.78, "standard_deviation": 0.3, "sites": 6}, "below_conduction_edge_in_hse06_ev": {"mean": 3.61, "standard_deviation": 0.42, "sites": 6}, "above_valence_edge_by_site_in_hse06_ev": [0.81, 1.27, 0.87, 0.36, 0.57, 0.78], "above_valence_edge_where_all_carriers_are_on_or_beside_the_defect_in_hse06_ev": {"mean": 0.36, "sites": 1}, "above_valence_edge_in_r2scan_ev": {"mean": 0.26, "standard_deviation": 0.17, "sites": 6}, "notes_on_hse06": ["At 5 of the 6 sites a carrier lies mainly on the film's atoms beyond the defect's first neighbours at charge +1, in a trap that the film has anyway or that the defect made."]}, {"charges": "0/−1", "above_valence_edge_in_hse06_ev": {"mean": 1.72, "standard_deviation": 0.37, "sites": 6}, "below_conduction_edge_in_hse06_ev": {"mean": 2.67, "standard_deviation": 0.37, "sites": 6}, "above_valence_edge_by_site_in_hse06_ev": [1.55, 1.26, 2.22, 1.93, 1.94, 1.42], "above_valence_edge_in_r2scan_ev": {"mean": 0.93, "standard_deviation": 0.47, "sites": 6}, "notes_on_hse06": ["At 1 of the 6 sites neither charge is the lowest anywhere in the gap.", "At 1 of the 6 sites the spin changes on the atoms beside the Pb, and hardly on the Pb itself."]}, {"charges": "−1/−2", "above_valence_edge_in_hse06_ev": {"mean": 1.32, "standard_deviation": 0.39, "sites": 6}, "below_conduction_edge_in_hse06_ev": {"mean": 3.07, "standard_deviation": 0.23, "sites": 6}, "above_valence_edge_by_site_in_hse06_ev": [1.84, 1.13, 1.2, 1.27, 1.69, 0.79], "above_valence_edge_in_r2scan_ev": {"mean": 0.82, "standard_deviation": 0.3, "sites": 6}, "notes_on_hse06": ["At 1 of the 6 sites the spin changes on the atoms beside the Pb, and hardly on the Pb itself."]}, {"charges": "+1/−1", "above_valence_edge_in_hse06_ev": {"mean": 1.25, "standard_deviation": 0.16, "sites": 6}, "below_conduction_edge_in_hse06_ev": {"mean": 3.14, "standard_deviation": 0.26, "sites": 6}, "above_valence_edge_by_site_in_hse06_ev": [1.18, 1.26, 1.54, 1.15, 1.26, 1.1], "above_valence_edge_where_all_carriers_are_on_or_beside_the_defect_in_hse06_ev": {"mean": 1.15, "sites": 1}, "above_valence_edge_in_r2scan_ev": {"mean": 0.59, "standard_deviation": 0.21, "sites": 6}, "notes_on_hse06": ["At 5 of the 6 sites a carrier lies mainly on the film's atoms beyond the defect's first neighbours at charge +1, in a trap that the film has anyway or that the defect made."]}, {"charges": "0/−2", "above_valence_edge_in_hse06_ev": {"mean": 1.52, "standard_deviation": 0.3, "sites": 6}, "below_conduction_edge_in_hse06_ev": {"mean": 2.87, "standard_deviation": 0.21, "sites": 6}, "above_valence_edge_by_site_in_hse06_ev": [1.69, 1.19, 1.71, 1.6, 1.82, 1.1], "above_valence_edge_in_r2scan_ev": {"mean": 0.88, "standard_deviation": 0.3, "sites": 6}}, {"charges": "+1/−2", "above_valence_edge_in_hse06_ev": {"mean": 1.27, "standard_deviation": 0.17, "sites": 6}, "below_conduction_edge_in_hse06_ev": {"mean": 3.11, "standard_deviation": 0.17, "sites": 6}, "above_valence_edge_by_site_in_hse06_ev": [1.4, 1.22, 1.43, 1.19, 1.4, 0.99], "above_valence_edge_where_all_carriers_are_on_or_beside_the_defect_in_hse06_ev": {"mean": 1.19, "sites": 1}, "above_valence_edge_in_r2scan_ev": {"mean": 0.67, "standard_deviation": 0.18, "sites": 6}, "notes_on_hse06": ["At 5 of the 6 sites a carrier lies mainly on the film's atoms beyond the defect's first neighbours at charge +1, in a trap that the film has anyway or that the defect made."]}], "vertical_levels": [{"from_charge": "+1", "to_charge": "0", "above_valence_edge_in_hse06_ev": {"mean": 1.67, "sites": 1}, "below_conduction_edge_in_hse06_ev": {"mean": 2.64, "sites": 1}, "above_valence_edge_by_site_in_hse06_ev": [null, null, null, 1.67, null, null], "notes_on_hse06": ["At 5 of the 6 sites there is no value, as a carrier lay away from the defect, the orbital nearest the gap wasn't the defect's, the changed state wasn't found on it, or a calculation failed. The mean leaves such sites out."]}, {"from_charge": "0", "to_charge": "−1", "above_valence_edge_in_hse06_ev": {"mean": 3.16, "standard_deviation": 0.29, "sites": 6}, "below_conduction_edge_in_hse06_ev": {"mean": 1.23, "standard_deviation": 0.35, "sites": 6}, "above_valence_edge_by_site_in_hse06_ev": [2.87, 3.04, 3.42, 3.45, 3.37, 2.8]}, {"from_charge": "−1", "to_charge": "0", "above_valence_edge_in_hse06_ev": {"mean": 0.5, "standard_deviation": 0.37, "sites": 5}, "below_conduction_edge_in_hse06_ev": {"mean": 3.92, "standard_deviation": 0.43, "sites": 5}, "above_valence_edge_by_site_in_hse06_ev": [0.37, null, 1.11, 0.18, 0.56, 0.3], "notes_on_hse06": ["At 1 of the 6 sites there is no value, as a carrier lay away from the defect, the orbital nearest the gap wasn't the defect's, the changed state wasn't found on it, or a calculation failed. The mean leaves such sites out."]}, {"from_charge": "−1", "to_charge": "−2", "above_valence_edge_in_hse06_ev": {"mean": 2.76, "standard_deviation": 0.24, "sites": 6}, "below_conduction_edge_in_hse06_ev": {"mean": 1.62, "standard_deviation": 0.23, "sites": 6}, "above_valence_edge_by_site_in_hse06_ev": [2.88, 2.54, 3.13, 2.68, 2.88, 2.48]}, {"from_charge": "−2", "to_charge": "−1", "above_valence_edge_in_hse06_ev": {"mean": 0.58, "standard_deviation": 0.36, "sites": 3}, "below_conduction_edge_in_hse06_ev": {"mean": 3.9, "standard_deviation": 0.15, "sites": 3}, "above_valence_edge_by_site_in_hse06_ev": [0.92, 0.19, null, null, 0.63, null], "notes_on_hse06": ["At 3 of the 6 sites there is no value, as a carrier lay away from the defect, the orbital nearest the gap wasn't the defect's, the changed state wasn't found on it, or a calculation failed. The mean leaves such sites out."]}], "u_by_charge_in_hse06_ev": {"−1": {"mean": -0.45, "standard_deviation": 0.5, "sites": 5}}, "states_in_hse06": [{"charge": "+1", "sites_by_where_its_carriers_lie": {"some trapped elsewhere in the film": 5, "on or beside the defect": 1}, "sites_where_it_is_the_lowest_of_the_charges_tried_somewhere_in_the_gap": 6, "sites_by_unpaired_electrons": {"1": 6}, "sites_by_element_with_most_spin": {"N": 4, "O": 2}, "sites_with_a_new_bond_between_anions": {"N–O": 2, "N–N": 1}, "the_guests_spin_and_bonds_are_of": "the 1 of these sites with no carrier elsewhere", "spin_on_the_added_Pb_where_the_state_has_unpaired_electrons": {"mean": 0.28, "sites": 1}, "bonds_of_the_added_Pb": {"O": {"mean_number": 5.0, "mean_length_angstrom": 2.3}}, "formation_energy_in_r2scan_ev": {"mean": 8.05, "standard_deviation": 0.32, "sites": 6}}, {"charge": "0", "sites_where_it_is_the_lowest_of_the_charges_tried_somewhere_in_the_gap": 5, "sites_by_unpaired_electrons": {"0": 6}, "bonds_of_the_added_Pb": {"O": {"mean_number": 4.2, "mean_length_angstrom": 2.17}, "N": {"mean_number": 1.0, "mean_length_angstrom": 2.18}}, "formation_energy_in_r2scan_ev": {"mean": 8.31, "standard_deviation": 0.28, "sites": 6}}, {"charge": "−1", "sites_by_where_its_carriers_lie": {"on or beside the defect": 6}, "sites_where_it_is_the_lowest_of_the_charges_tried_somewhere_in_the_gap": 1, "sites_by_unpaired_electrons": {"1": 6}, "sites_by_element_with_most_spin": {"Pb": 5, "O": 1}, "spin_on_the_added_Pb_where_the_state_has_unpaired_electrons": {"mean": 0.23, "standard_deviation": 0.12, "sites": 6}, "bonds_of_the_added_Pb": {"O": {"mean_number": 3.7, "mean_length_angstrom": 2.29}, "N": {"mean_number": 1.0, "mean_length_angstrom": 2.36}, "Hf": {"mean_number": 0.2, "mean_length_angstrom": 3.31}}, "formation_energy_in_r2scan_ev": {"mean": 9.24, "standard_deviation": 0.5, "sites": 6}}, {"charge": "−2", "sites_by_where_its_carriers_lie": {"on or beside the defect": 6}, "sites_where_it_is_the_lowest_of_the_charges_tried_somewhere_in_the_gap": 6, "sites_by_unpaired_electrons": {"0": 6}, "bonds_of_the_added_Pb": {"O": {"mean_number": 2.7, "mean_length_angstrom": 2.36}, "N": {"mean_number": 0.7, "mean_length_angstrom": 2.33}, "Hf": {"mean_number": 0.2, "mean_length_angstrom": 3.42}}, "formation_energy_in_r2scan_ev": {"mean": 10.07, "standard_deviation": 0.7, "sites": 6}}], "film": {"cells": 6, "atoms_in_a_cell": {"Hf": 20, "N": 20, "O": 50, "Si": 20}, "atoms_of_all_its_cells_by_number_of_bonds_in_r2scan": {"Hf": {"4": 2, "5": 24, "6": 61, "7": 29, "8": 3, "9": 1}, "N": {"3": 69, "4": 50, "5": 1}, "O": {"2": 114, "3": 172, "4": 14}, "Si": {"4": 116, "5": 4}}, "density_in_r2scan_rvv10_g_per_cm3": 6.23, "static_dielectric_constant_in_r2scan": 11.96, "electronic_dielectric_constant_in_r2scan": 3.82, "gap_in_hse06_ev": 4.39, "gap_in_r2scan_ev": 3.43, "cells_found_to_trap_one_hole_stably_with_nothing_added_in_hse06": "6 of 6", "level_of_that_hole_above_valence_edge_in_hse06_ev": {"mean": 0.72, "standard_deviation": 0.17, "sites": 6}, "cells_found_to_trap_one_electron_stably_with_nothing_added_in_hse06": "6 of 6", "level_of_that_electron_above_valence_edge_in_hse06_ev": {"mean": 3.81, "standard_deviation": 0.25, "sites": 6}}, "run_times": ["a batch of r²SCAN relaxations in our DFT code, 129 runs (110 atoms): 11 to 677 s each on 16 vCPUs (AMD EPYC, Intel Xeon).", "a batch of HSE06 relaxations in our DFT code, 40 runs (110 atoms): 49 to 1,086 s each on 16 vCPUs (AMD EPYC).", "a batch of HSE06 single points in our DFT code, 6 runs (110 atoms): 175 to 316 s each on 16 vCPUs (AMD EPYC)."]}